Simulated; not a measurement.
{"fragment": "HCO", "formula": "CHO", "face": "HfN(100)", "about": "Part of a network of reactions for the thermal atomic layer deposition of HfN on itself. The slab was cut from the crystal at rev-vdW-DF2's lattice (a = 4.529 Å), and is 6.9 Å thick, with its lowest 50% of atoms held and Hf and N outermost. In rev-vdW-DF2 it had the lowest surface energy of 6 endings with the film's own formula, of 6 low-index faces that aren't polar, each in its smallest cell. In rev-vdW-DF2's tests of this slab with Cl, CO and an adatom, a finer k-mesh than the energies' moved an energy of adsorption by up to 0.02 eV (1.1%), a wider cell (where the site was the same) by 0.01 eV (0.6%), and more held layers by 0.07 eV (3.0%), where the percentages are of those energies' mean size. Its low work function can bring the program's warning of density in the vacuum, but 7.5 Å more vacuum moved the energies of NH₃, NH₂ and Br by at most 0.001 eV (0.1% of their binding). Vibrations are taken on a rigid slab, so by the reduced mass the stretch of a bond to one of its N, other than H's, can be a quarter or more too low.", "method": "Plane-wave PAW DFT. rev-vdW-DF2 made the structures and vibrations, from starts that learned potentials proposed, and r²SCAN+rVV10, optB88-vdW and RPBE are single points on those structures. optB88-vdW is close kin to rev-vdW-DF2, so their agreement shows little, and RPBE has no dispersion, so it binds large fragments too weakly. A star marks what is adsorbed. Each fragment is alone in its cell on a clean face, where a film that grows is crowded and rough. Energies are electronic, with no zero-point energy unless they say so. The slab is Hf40N40, with its lowest 40 atoms held, in a cell of 1.03 nm² by 22.5 Å, with a dipole correction. Its k-mesh is 2×2 shifted for structures and 3×3 for energies, which are extrapolated from a Gaussian smearing of 0.2 eV. Each energy had a search for lower electronic states. rev-vdW-DF2's also tested for a magnet, and the other methods have spin only where it found one. Free molecules and solids were relaxed in rev-vdW-DF2 too, in cells and meshes of their own, and each method has one cutoff for them and the slab. Atoms count as bonded within 1.22 times the sum of their covalent radii plus 0.1 Å, and hollows of different stacking aren't told apart. Wavenumbers are with the slab held still, so by the reduced mass the stretch of a bond to one of its atoms is too low, by up to about half where that atom is much the lighter.", "search": "The learned potential PET-MAD relaxed 40 starts, which were made by docking it at random sites. It then tried 16 changes to the lowest. Another learned potential relaxed 96 more starts. DFT relaxed 2 of the proposed structures.", "known_errors": ["Against 9 binding energies of H, O and small molecules on Ru, Rh and Ir, derived from measurements, the mean absolute error was 0.33 eV (29% of the mean size) in rev-vdW-DF2, 0.49 (43%) in r²SCAN+rVV10, 0.33 (29%) in optB88-vdW and 0.29 (25%) in RPBE. In rev-vdW-DF2, all of them were too strong. RPBE's error is mostly that of NH₃ and two alkanes, which it binds too weakly or not at all. In rev-vdW-DF2, 7 differences between them of over 0.2 eV (0.61 on average) were 25% off, and 100% had the right sign. So rev-vdW-DF2 missed our pass mark (0.2 eV and 25%, with differences under 50% off and 85% right in sign). Trends between faces are barely tested. No measured case had a halogen, a precursor or a large ligand, or was on Mo or a compound.", "A random 75 early fragments were searched again, about three times as hard and from another seed. In rev-vdW-DF2 that found a state over 0.1 eV lower (3% of a mean formation energy) in 6 of them, by at most 0.8 eV. The larger ones among them had had about 50 to 65 starts on PET-MAD, where later ones have 112."], "formation_energy_eV": {"reaction": "CH4(g) + H2O(g) → HCO* + 2.5 H2(g)", "rev-vdW-DF2": 0.91, "r²SCAN+rVV10": 0.88, "optB88-vdW": 0.68, "RPBE": 1.42, "range": "0.74 eV, 76% of their mean size (0.23 eV without RPBE)", "signs": "agree"}, "in_rev-vdW-DF2": {"bonded": "C to 1 Hf; O to 1 Hf", "bonds_to_the_slab_Å": {"C1–Hf(s)": [2.29], "O3–Hf(s)": [2.15]}, "own_bonds_Å": {"C1–H2": 1.12, "C1–O3": 1.31}, "bader_charge_e": -0.94, "bader_charges_e": {"C1": 0.26, "H2": -0.02, "O3": -1.17}, "work_function_eV": {"clean": 2.87, "with_it": 3.24}, "d_band_centre_of_the_bonded_atoms_when_clean_eV": 1.44, "largest_move_of_a_slab_atom_Å": 0.2, "wavenumbers_cm-1": "145 227 311 333 446 669 1196 1298 2779", "poses_and_their_eV_above_it_on_the_structures_mesh": [["C to 1 Hf; O to 1 Hf", 0.0], ["C to 2 Hf and 1 N; O to 1 Hf", 0.53]], "structure_Å": "C1 0.00 0.00 2.10; H2 -0.11 0.31 3.17; O3 0.41 -1.24 2.01; Hf(s) -0.33 0.99 0.06; Hf(s) 0.68 -2.03 0.03"}, "run_times": ["a search for a fragment's poses with the learned potential PET-MAD (83 atoms): 163 s on 16 vCPUs (Intel Xeon).", "relaxations with a learned potential, and not DFT (83 atoms): 13 s on one shared H100.", "rev-vdW-DF2 relaxation of a slab, 3 runs (80 to 83 atoms): 41 to 506 s each on 16 vCPUs (AMD EPYC, Intel Xeon).", "rev-vdW-DF2 single point on a slab, with a search for lower electronic states, 3 runs (80 to 83 atoms): 29 to 1,165 s each on 16 vCPUs (AMD EPYC, Intel Xeon).", "r²SCAN+rVV10 single point on a slab, with a search for lower electronic states, 2 runs (80 to 83 atoms): 180 to 399 s each on 16 vCPUs (AMD EPYC, Intel Xeon).", "optB88-vdW single point on a slab, with a search for lower electronic states, 2 runs (80 to 83 atoms): 68 to 164 s each on 16 vCPUs (AMD EPYC, Intel Xeon).", "RPBE single point on a slab, with a search for lower electronic states, 2 runs (80 to 83 atoms): 51 to 66 s each on 16 vCPUs (AMD EPYC, Intel Xeon).", "rev-vdW-DF2 force constants of an adsorbate by finite differences in the DFT code (83 atoms): 354 s on 16 vCPUs (AMD EPYC)."]}